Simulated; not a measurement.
{"material": "amorphous Si₁₈Se₃₉S₂₈Te₁₅", "nominal_atomic_percent": {"S": 28.0, "Se": 39.0, "Si": 18.0, "Te": 15.0}, "how_its_cells_were_made": "A learned potential (a NEP) cooled 6 melts of about 100 atoms (starting temperature 1200 K) at 0.7 K/ps, under 0.3 GPa, and another, PET-MAD, annealed them. VASP, in r²SCAN+rVV10 without spin, then relaxed each glass's atoms and volume at 0 K. The melts were cooled under a load, which was chosen to bring six trial glasses near their measured densities. So fast a quench leaves more disorder than a real glass has, and the composition may really crystallise or unmix.", "cell": "Number 5 of 6. One cell's values scatter about the glass's.", "atoms_in_the_cell": {"S": 28, "Se": 39, "Si": 18, "Te": 15}, "structure": {"method": "A learned potential's quench, last relaxed in r²SCAN+rVV10 by our DFT code.", "cubic_cell_side_angstrom": 14.377, "positions_angstrom": {"S": [[11.9, 4.52, 10.58], [13.9, 13.73, 0.08], [8.3, 4.87, 10.55], [6.87, 11.32, 13.22], [8.85, 11.36, 1.79], [8.18, 10.01, 10.3], [2.61, 8.48, 1.79], [6.9, 0.68, 5.32], [3.57, 2.6, 0.31], [11.11, 1.6, 0.47], [5.99, 4.6, 13.02], [3.79, 2.68, 9.54], [2.26, 14.08, 12.18], [2.92, 11.62, 5.5], [12.07, 1.68, 8.01], [0.78, 8.84, 4.77], [2.49, 11.68, 0.38], [14.05, 12.43, 11.12], [1.8, 5.01, 13.06], [7.1, 8.47, 0.74], [5.64, 8.43, 11.57], [12.66, 11.44, 3.32], [10.63, 7.43, 11.14], [0.78, 4.36, 9.56], [1.78, 9.33, 8.01], [9.59, 7.87, 3.81], [6.56, 2.32, 1.56], [3.63, 4.95, 7.18]], "Se": [[13.54, 1.65, 11.98], [13.34, 4.42, 6.39], [10.76, 10.7, 8.28], [9.84, 0.02, 3.26], [5.35, 13.82, 14.09], [12.04, 10.25, 6.41], [8.73, 8.28, 13.59], [9.74, 4.57, 13.57], [1.98, 5.54, 3.56], [6.77, 7.14, 8.34], [7.71, 1.62, 12.06], [3.84, 1.45, 6.15], [0.98, 2.17, 4.27], [11.03, 11.69, 4.74], [9.74, 3.1, 5.42], [12.63, 7.13, 8.03], [1.78, 10.57, 2.15], [5.27, 10.54, 8.35], [6.3, 13.58, 6.88], [10.48, 11.93, 12.26], [4.27, 4.89, 3.68], [5.39, 10.94, 2.32], [11.57, 6.77, 1.32], [3.77, 14.26, 2.8], [8.22, 12.18, 6.98], [3.37, 6.34, 10.44], [8.53, 6.03, 3.07], [6.82, 3.26, 7.66], [13.44, 9.89, 13.54], [2.74, 10.43, 11.29], [5.11, 5.71, 1.64], [11.27, 12.88, 9.16], [4.1, 8.29, 5.24], [12.29, 0.64, 6.12], [0.07, 2.7, 1.07], [14.16, 13.13, 3.62], [14.16, 7.42, 11.35], [8.27, 8.93, 5.17], [2.57, 12.87, 8.78]], "Si": [[7.37, 9.51, 12.21], [10.15, 5.37, 11.48], [5.35, 3.76, 0.52], [13.08, 1.33, 14.21], [1.29, 5.72, 11.14], [4.63, 3.07, 7.59], [7.13, 10.61, 0.85], [12.37, 6.57, 10.2], [3.11, 10.65, 9.05], [4.23, 12.6, 1.27], [2.87, 4.56, 9.12], [4.82, 1.11, 1.17], [7.9, 3.87, 12.39], [0.15, 14.04, 12.43], [2.38, 9.61, 5.97], [2.4, 7.78, 3.8], [1.8, 12.47, 10.88], [6.39, 8.99, 9.65]], "Te": [[10.92, 5.42, 6.82], [7.44, 13.46, 3.55], [12.68, 5.92, 3.49], [11.37, 11.2, 0.0], [14.08, 4.95, 14.33], [8.99, 8.01, 7.48], [13.48, 8.5, 1.28], [12.9, 2.92, 4.36], [1.41, 1.95, 6.8], [9.84, 13.78, 0.78], [9.72, 2.34, 8.18], [10.06, 1.34, 11.12], [0.83, 12.84, 5.89], [7.69, 4.72, 5.12], [8.87, 13.79, 8.93]]}}, "density": {"method": "The volume that VASP's r²SCAN+rVV10 gave after the learned potential's quench.", "known_error": "It was about 4% under the measured density in 32 chalcogenide glasses and films.", "g_per_cm3": 3.57}, "thermal_conductivity": {"method": "Calculated by the harmonic theory of Allen and Feldman, in r²SCAN+rVV10 without spin, by our plane-wave PAW DFT code. That relaxed the cell's atoms again at its volume, to 0.003 eV/Å, and found its force constants by perturbation theory, at 300 eV and Γ. They were interpolated to 4×4×4 wavevectors. The long-ranged forces of the Born charges are left out in this cell, where the filled and empty levels at that k-point, which may be a defect's, lie within 0.5 eV, and the levels there are smeared by 0.05 eV. A mode's diffusivity sums its couplings to the others by the heat flux, and we gave that sum's delta function a Gaussian's standard deviation of 0.49 meV, which is four spacings of the lower half of the modes. The modes have Bose–Einstein statistics, and the structure is frozen at every temperature. Anharmonicity, the long free paths of sound waves, any electrons' heat and a film's interfaces are left out.", "known_error": "It usually reads low, and it failed its check on changes. For about 35 chalcogenide glasses and films at room temperature, it gave a median of about 0.75 of the measured value, and 0.6 to 1.15 for eight in ten. Most bulk selenides read about 0.7, as did Ge₂Sb₂Te₅, the best-measured film, while one laboratory's films and two Te-rich glasses mostly read high. It followed the changes among bulk Ge–Ga–Se glasses, but among like tellurides it did worse than assuming none. Other temperatures are unchecked, and many such glasses soften or crystallise below 600 K.", "cautions": ["Some of these results are doubtful; see the notes after them."], "at_300_k_w_per_m_k": 0.152, "along_x_y_and_z_at_300_k_w_per_m_k": [0.153, 0.149, 0.154], "by_temperature_w_per_m_k": {"100 K": 0.136, "150 K": 0.144, "200 K": 0.148, "250 K": 0.15, "300 K": 0.152, "400 K": 0.154, "500 K": 0.154, "600 K": 0.155}, "notes_on_the_results": {"cautions": ["In this cell, some interpolated modes away from Γ are imaginary, and are left out."]}}, "run_times": ["r²SCAN+rVV10 relaxation, perturbation theory and Allen–Feldman sums in our DFT code (100 atoms): 1,007 s on 16 vCPUs (Intel Xeon)."]}